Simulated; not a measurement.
{"formula": "ZrCu6Zn6", "space_group": "Immm", "property": "plasma frequency and Fermi velocity", "method": {"name": "r²SCAN", "program": "The DFT code and BoltzTraP2 26.3.1", "known_error": "In our tests on 28 metals, its plasma frequencies missed the measured ones by 13% in the median and were mostly too high, most of all in the magnets Fe and FeSn, at 1.7 and 2.6 times the measured."}, "notes": ["BoltzTraP2 interpolated the bands from 4508 irreducible k-points. The sums over the Fermi surface are at 300 K, without spin–orbit coupling. The plasma frequency is Drude's, unscreened. All electrons are taken to have one mean free path λ, which isn't calculated. Correlations that make electrons heavier are left out."], "structure": {"cell": {"a": 4.842, "b": 8.423, "c": 8.557}, "sites": [["Zr", "2a", 0, 0, 0], ["Cu", "4h", 0, 0.2786, 0.5], ["Cu", "8k", 0.25, 0.25, 0.25], ["Zn", "4g", 0, 0.3437, 0], ["Zn", "4i", 0, 0, 0.3484], ["Zn", "4j", 0.5, 0, 0.1992]], "relaxed_in": "r²SCAN", "starting_structure": "a calculated one from the Alexandria database"}, "values": {"plasma_frequency_eV": 4.37, "rms_fermi_velocity_1e5_m_per_s": 4.83, "resistivity_times_mean_free_path_1e-16_ohm_m2": 13.6, "lowest_plasma_frequency_eV": 4.12, "highest_plasma_frequency_eV": 4.79, "resistivity_times_mean_free_path_along_best_axis_1e-16_ohm_m2": 12.5, "resistivity_times_mean_free_path_along_worst_axis_1e-16_ohm_m2": 14.3}, "ground_state": {"method": "r²SCAN", "program": "dft", "energy_above_hull_meV_per_atom": 12, "magnetic_order": "none"}, "notes_on_the_results": {"notes": ["The plasma frequency is 4.79 eV along a, 4.17 along c and 4.12 along b, with a root mean square of 4.37. On their own k-mesh, these sums have 0.42 states per eV and atom at the Fermi level.", "The resistivity times λ is 12.5 × 10⁻¹⁶ Ω m² along a, 14.1 along c and 14.3 along b, with a harmonic mean of 13.6."]}, "run_times": {"this_property": ["r²SCAN single point with band energies, 14 runs (13 atoms, 256 k-points): from 11 s (bands at 89 k-points) to 34 s (bands at 901 k-points) on 16 vCPUs (AMD EPYC), summing to 6.0 min.", "BoltzTraP2, band interpolation and Boltzmann transport, 4 runs (13 atoms, 7 bands): from 4 s (89 irreducible k-points) to 14 s (1,408 irreducible k-points) on 4 vCPUs (AMD EPYC), summing to 30 s.", "BoltzTraP2, band interpolation and Boltzmann transport (13 atoms, 7 bands, 4,508 irreducible k-points): 2.8 min on 32 vCPUs (AMD EPYC).", "Together these used 3.1 vCPU-hours."]}}